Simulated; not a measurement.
{"formula": "LaMnN2", "space_group": "Pmmn", "property": "band gap and magnetic moments under pressure", "method": {"name": "r²SCAN, from cells of slightly less and more volume with the shape and atoms relaxed, at 0 K", "program": "dft", "known_error": "In our tests of r²SCAN on nine mostly stiff crystals without moments, the gap's dE/d ln V was on average 1.0 eV from the measured one and its dE/dP 7 meV per GPa, though a soft crystal's error per GPa can be many times that, and those tests say nothing of a magnet's slopes."}, "notes": ["The remaining notes are on the crystal's structure and ground state.", "r²SCAN can choose the wrong magnetic order, or give one to a crystal that really has none."], "caution": "The crystal's structure or ground state is in some doubt; see the notes after the results.", "structure": {"origin_choice": 2, "cell": {"a": 3.547, "b": 3.896, "c": 7.774}, "sites": [["La", "2a", 0.25, 0.25, 0.1693], ["Mn", "2a", 0.25, 0.25, 0.5868], ["N", "2a", 0.25, 0.25, 0.8485], ["N", "2b", 0.25, 0.75, 0.5649]], "relaxed_in": "r²SCAN", "starting_structure": "a calculated one, made by putting other elements into a structure from the Materials Project or the Crystallography Open Database and relaxing it with the learned potential PET-OMat"}, "values": {"gap_slope_with_pressure_meV_per_GPa": -9.8, "gap_slope_with_log_volume_eV": 1.57, "least_direct_gap_slope_with_log_volume_eV": 1.1, "log_moment_slope_with_log_volume": 0.48, "hydrostatic_bulk_modulus_GPa": 160}, "ground_state": {"method": "r²SCAN", "program": "dft", "energy_above_hull_meV_per_atom": 0, "band_gap_eV": 0.47, "magnetic_order": "antiferromagnetic"}, "notes_on_the_results": {"notes": ["With 2% less and more volume (steps of 0.02 in ln V), and the shape and atoms relaxed, in the same magnetic order, the pressure changes by +3.33 and −3.07 GPa, which is a bulk modulus of 160 GPa. Each 1% of volume changes a by 0.45%, b by 0.20% and c by 0.35%.", "The r²SCAN gap changes by −32 meV when squeezed and by +31 meV when stretched, so dE/d ln V is 1.57 eV and dE/dP is −9.8 meV per GPa.", "The least direct gap changes by −22 meV when squeezed and by +22 meV when stretched, so its dE/d ln V is 1.10 eV and its dE/dP is −6.9 meV per GPa.", "The integral of the spin density's size, which is 0.92 μB per atom, changes by −0.97% when squeezed and by +0.95% when stretched, so d ln m/d ln V is 0.48.", "The remaining notes are on the crystal's structure and ground state.", "Without a U, the gap in r²SCAN of a compound with moments on an open d shell can be several times too narrow."]}, "run_times": {"this_property": ["r²SCAN relaxation in a fixed cell, 7 runs (16 atoms, 192 k-points, spin-polarised): from 20 s (2 steps) to 38 s (5 steps) on 16 vCPUs, summing to 3.4 min.", "r²SCAN single point with band energies, 3 runs (16 atoms, 192 k-points, spin-polarised): from 18 s (bands at 58 k-points) to 26 s (bands at 70 k-points) on 16 vCPUs (AMD EPYC), summing to 67 s.", "Together these used 72 vCPU-minutes."]}}